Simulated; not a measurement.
{"formula": "TlMnInF6", "space_group": "P-31c", "property": "refractive index and optical absorption", "method": {"name": "r²SCAN+U by independent particles, moved to HSE06's gap, without excitons, local fields, phonons or spin–orbit coupling", "program": "dft", "known_error": "We have no test on magnets, and in our tests on 54 other crystals with direct gaps over 1.2 eV, it missed the refractive index measured below the gap by 3% on average."}, "notes": ["In a magnet one shift for all transitions is crude, and those within an ion's own shell, which colour many such crystals, are missing. If p, d or f levels of Tl form a band edge, spin–orbit coupling mixes them, which can brighten a weak or forbidden transition, though not one that parity forbids, and can shrink the spread between polarisations.", "Spin–orbit coupling, which is left out, narrows the band gap by an estimated 0.06 eV, and may move the onsets by as much.", "The onsets share the error of HSE06's gap. In our tests on 44 magnetic insulators of 3d metals, HSE06 missed the measured gap, mostly an edge of absorption, by 0.7 eV on average, and was usually too wide.", "The remaining notes are on the crystal's structure and ground state.", "In our tests on five chlorides and bromides, the gap in r²SCAN with a U was up to 1.5 eV too narrow. We have tested no fluoride, whose gap may be several eV too narrow.", "r²SCAN+U can choose the wrong magnetic order, or give one to a crystal that really has none."], "caution": "The crystal's structure or ground state is in some doubt; see the notes after the results.", "structure": {"cell": {"a": 5.7, "c": 11.592}, "sites": [["Tl", "2b", 0, 0, 0], ["Mn", "2c", "1/3", "2/3", 0.25], ["In", "2d", "2/3", "1/3", 0.25], ["F", "12i", 0.0055, 0.3832, 0.6525]], "relaxed_in": "r²SCAN+U (U = 1.7 eV on Mn)", "starting_structure": "a calculated one from the Alexandria database"}, "values": {"refractive_index_at_long_wavelengths": 1.54, "electronic_permittivity": 2.37, "refractive_index_at_589_nm": 1.56, "refractive_index_at_589_nm_by_polarisation": {"across c": 1.56, "along c": 1.55}, "birefringence_at_long_wavelengths": 0.006, "birefringence_at_589_nm": 0.006, "abbe_number": 43, "onset_of_direct_absorption_at_1_per_μm_eV": 5.09, "onset_above_band_gap_eV": 0.81, "onset_of_direct_absorption_at_10_per_μm_eV": 6.2, "direct_absorption_at_589_nm_per_μm": 0, "efficiency_of_an_ideal_solar_cell_0.5_μm_thick_by_direct_absorption_percent": 0.0}, "ground_state": {"method": "r²SCAN+U", "program": "dft", "energy_above_hull_meV_per_atom": 36, "magnetic_order": "ferromagnetic", "kind_of_order_is_decided_in_this_method": false}, "notes_on_the_results": {"notes": ["Every transition is moved up by 1.13 eV, which makes the least direct gap 4.45 eV, as in HSE06. The band gap in HSE06 is 4.27 eV, and without phonons nothing is absorbed between the two.", "The transition across r²SCAN+U's least direct gap, at Γ, is forbidden or nearly so: its Kane energy 2|p|²/m is under 0.01 eV. The first transition at that point whose mean Kane energy is 1 eV or more lies 1.27 eV higher.", "Direct absorption that is under 1 per μm, but can still matter in a thick piece, begins at the least direct gap of 4.45 eV.", "Some polarisation reaches 1 per μm at 4.98 eV, and at 5.10 eV all of them do, a spread of 0.12 eV. By axis, it is first reached at 5.10 eV across c and 4.98 eV along c.", "Up to 11 eV, the mean ε₂, smoothed by 0.1 eV, has peaks of 0.31 at 5.3 eV, 1.8 at 6.8 eV, 3.2 at 8.7 eV and 1.9 at 10.4 eV.", "The remaining notes are on the crystal's structure and ground state.", "The magnetic order is undecided, since the lowest states are too close to rank with confidence.", "The gap depends on the order: in r²SCAN+U and on the same k-points, another state, with opposed spins and no net moment, has a gap that is 0.14 eV wider."]}, "run_times": {"this_property": ["HSE06 single point with band energies (18 atoms, 32 k-points, bands at 1 k-point, spin-polarised): 55 s on 16 vCPUs (Intel Xeon).", "r²SCAN+U single point with independent-particle optics (18 atoms, 150 k-points, 75-point k-mesh for the optics, 163 bands, k·p interpolation between the k-points, spin-polarised): 48 s on 16 vCPUs (Intel Xeon).", "r²SCAN+U single point with independent-particle optics (18 atoms, 150 k-points, 1 k-point for the optics, 42 empty bands, spin-polarised): 19 s on 16 vCPUs (AMD EPYC).", "Together these used 33 vCPU-minutes."]}}